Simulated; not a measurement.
{"formula": "HfZr2Ni2Pd2As4", "space_group": "Pm", "property": "orbital make-up of the electronic states", "method": {"name": "r²SCAN, with Löwdin's projections of the states", "program": "our DFT code", "known_error": "In our tests on 61 crystals, our DFT code and VASP agreed within 0.05 eV on a centre and 1 point on a share nine times in ten, but another choice of orbitals often changes a share by 10 to 60% of itself, and typically moves a centre by 0.1 eV, or by 0.3 for an early metal's d and 0.7 for a metal's p."}, "notes": ["Our DFT code projects the states on free atoms' orbitals, made orthogonal by Löwdin's method, and our own script averages over energy, so counts and shares are approximate.", "A shell's centre is the mean energy of the middle 80% of its filled states, over all its element's atoms, and its marks are the means around their 10% and 90% points. Its count includes its share of the bonds, so a formally empty shell has one too.", "Energies are from the Fermi level, and states are counted down to −12 eV, or −17 for Hf 5d, Zr 4d, As 4s and As 4p. A shell may have gaps between its marks, so its centre is a mean and needn't be a level. Weight in a distant band can pull a mark far out, and the centre too.", "Densities of states are of both spins, and are converged to about 5%, except beside narrow peaks and in dips. Those at the Fermi level are averaged over about 0.1 eV, so beside a steep edge they take in its tail.", "The rest of the states lies in shells that aren't named, such as most elements' outer s, or in no orbital, as between the atoms. Most metals' empty p shells aren't projected on, so their neighbours' counts and shares take in part of that weight.", "These states are calculated without spin–orbit coupling, which would split Hf 5d."], "structure": {"cell": {"a": 6.566, "b": 3.869, "c": 7.393, "beta": 91.06}, "sites": [["Hf", "1a", 0, 0, 0], ["Zr", "1a", 0.4877, 0, 0.8698], ["Zr", "1b", 0.5552, 0.5, 0.4827], ["Ni", "1a", 0.4011, 0, 0.232], ["Ni", "1b", 0.6443, 0.5, 0.121], ["Pd", "1a", 0.8811, 0, 0.6101], ["Pd", "1b", 0.178, 0.5, 0.7395], ["As", "1a", 0.271, 0, 0.5333], ["As", "1a", 0.775, 0, 0.2843], ["As", "1b", 0.2742, 0.5, 0.086], ["As", "1b", 0.7748, 0.5, 0.8178]], "relaxed_in": "r²SCAN", "starting_structure": "a calculated one from the Open Quantum Materials Database"}, "values": {"filled_shells": {"Hf 5d": {"electrons_per_atom": 3.1, "centre_eV": -3.25, "lower_mark_eV": null, "upper_mark_eV": -0.8}, "Zr 4d": {"electrons_per_atom": 3.1, "centre_eV": -3.09, "lower_mark_eV": -7.7, "upper_mark_eV": -0.8}, "Ni 3d": {"electrons_per_atom": 8.9, "centre_eV": -2.36, "lower_mark_eV": -4.2, "upper_mark_eV": -1.0}, "Pd 4d": {"electrons_per_atom": 9.2, "centre_eV": -3.71, "lower_mark_eV": -5.5, "upper_mark_eV": -1.8}, "As 4s": {"electrons_per_atom": 1.5, "centre_eV": -12.21, "lower_mark_eV": -13.0, "upper_mark_eV": -8.1}, "As 4p": {"electrons_per_atom": 3.8, "centre_eV": -4.32, "lower_mark_eV": -6.4, "upper_mark_eV": -1.3}}, "states_at_the_fermi_level_per_eV_per_atom": 0.13, "mean_states_per_eV_per_atom_in_ranges_from_the_fermi_level": {"−1.5 to 0 eV": 0.53, "−0.3 to 0 eV": 0.15, "0 to 0.3 eV": 0.34, "0 to 1.5 eV": 0.5}, "shares_at_the_fermi_level_percent": {"Zr 4d": 29, "Ni 3d": 24, "As 4p": 18, "Hf 5d": 14, "Pd 4d": 9, "As 4s": 1, "the rest": 5}, "states_at_the_fermi_level_per_eV_per_atom_of_its_element": {"Hf 5d": 0.2, "Zr 4d": 0.21, "Ni 3d": 0.17, "Pd 4d": 0.062, "As 4s": 0.005, "As 4p": 0.064}}, "ground_state": {"method": "r²SCAN", "program": "our DFT code", "energy_above_hull_meV_per_atom": 17, "magnetic_order": "none"}, "notes_on_the_results": {"notes": ["Part of Hf 5d lies far down, among the s bands, which pull its lower mark down to −8.7 eV, so that isn't given as a value.", "Within 1.5 eV of the Fermi level the density of states, per eV and atom and averaged over about 0.1 eV, is highest (1.15) at −0.80 eV. It stays above half of that from −1.08 to −0.63 eV. Within 1.5 eV of the Fermi level it is lowest (0.12) at −0.05 eV."]}, "run_times": {"this_property": ["Our DFT code, r²SCAN single point with density of states (11 atoms, 270 k-points, 1,530-point k-mesh for the density of states): 2.3 min on 16 vCPUs (Intel Xeon)."]}}